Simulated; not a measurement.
{"formula": "KI", "space_group": "Fm-3m", "property": "relaxed structure and ground state", "method": {"name": "AM05", "program": "VASP 6.6.1", "in_general": "The crystal is relaxed with density functional theory in VASP, a plane-wave PAW code, using AM05, a GGA functional, with spin. DFT starts from a learned potential's guess (PET-MAD or PET-OMat) where that lies near the starting structure, and from the starting structure too where the guess goes far. A few collinear magnetic orders are tried wherever a moment survives, and the relaxation keeps the starting symmetry unless such an order lowers it. All this is at 0 K, for perfectly ordered crystals, without zero-point energy, spin–orbit coupling, a Hubbard U or long-range dispersion forces. VASP gives the energies, forces and stresses, and our own optimiser moves the atoms and the cell, with the stress corrected for the finite cutoff.", "caveats": ["Spin–orbit coupling, which is left out, may narrow this gap. In our tests on 207 iodides, pooled over methods from PBE and r²SCAN to hybrids and G₀W₀, it took 0.2 eV off the gap in the median, and up to 0.5."]}, "values": {"volume_Å3_per_atom": 45.65, "density_g_per_cm3": 3.02, "formation_energy_eV_per_atom": -1.46, "band_gap_eV": 3.94, "least_direct_gap_eV": 3.94, "magnetic_order": "none"}, "structure": {"cell": {"a": 7.148}, "sites": [["K", "4a", 0, 0, 0], ["I", "4b", 0.5, 0.5, 0.5]], "relaxed_in": "AM05", "starting_structure": "a measured one from the Crystallography Open Database", "before_relaxation": {"space_group": "Fm-3m", "cell": {"a": 7.049}, "sites": [["K", "4a", 0, 0, 0], ["I", "4b", 0.5, 0.5, 0.5]]}}, "measured": ["Measured at an unlisted temperature: a = 7.066 Å (Wyckoff, Crystal Structures, volume 1, 1963; COD 9008654). The relaxed volume is 3.5% larger.", "The calculation began from the structure of COD 9009735 (the Crystallography Open Database).", "That cell is probably in kX units, and so 0.2% too short, which makes its volume 0.6% too small."], "notes_on_the_results": {"notes": ["Relaxed KI: space group Fm-3m, 2 atoms in the primitive cell, 45.65 Å³ per atom, 3.02 g/cm³", "Neighbours: K has 6 I at 3.57 Å [KI₆ octahedron]. I has 6 K at 3.57 Å.", "Formation energy: −1.460 eV per atom, from bcc K (space group Im-3m) and solid I₂ (space group Cmce).", "Magnetism: no moments survive from a start with parallel spins.", "Band gap (AM05): 3.94 eV, direct, at Γ. Spin–orbit coupling, which is left out, may narrow this gap. In our tests on 207 iodides, pooled over methods from PBE and r²SCAN to hybrids and G₀W₀, it took 0.2 eV off the gap in the median, and up to 0.5."]}, "run_times": {"this_calculation": ["VASP, AM05 single point (2 atoms, 4×4×4 k-mesh, spin-polarised, light settings): 7 s on 16 vCPUs (AMD EPYC).", "The learned potential PET-OMat, finite-difference Hessian to precondition DFT's relaxation, 2 runs (2 atoms): 9 to 10 s each on 4 vCPUs (AMD EPYC).", "VASP, AM05 relaxation, 2 runs (2 atoms, 3 steps): 21 s (6×6×6 k-mesh) and 89 s (4×4×4 k-mesh) on 16 vCPUs (AMD EPYC).", "VASP, AM05 single point with band energies (2 atoms, 5×5×5 k-mesh, bands at 31 k-points): 17 s on 16 vCPUs (AMD EPYC).", "Together these used 37 vCPU-minutes."]}}